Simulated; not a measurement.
{"formula": "Lu2Ti4O11", "space_group": "C2/c", "property": "point defect", "of": {"defect": "Lu on Ti's site", "site": ["Ti", "8f", 0.0319, 0.4815, 0.4031]}, "method": {"name": "HSE06 supercell at one k-point, with the atoms held where r²SCAN left them after a search in PBEsol, and corrected for its size", "program": "VASP 6.6.1, with our DFT code for the band gap and the permittivities, and pydefect 0.10.1 for the correction", "known_error": "This sort of defect wasn't checked systematically, but donors' levels deeper than 0.1 eV were 0.3 eV from measured ones on average, and anion vacancies' 0.5 eV; it binds localised holes less deeply than our study in r²SCAN, by up to 2 eV in the widest gaps."}, "notes": ["This Lu has no valence electron left to give once the defect's charge is −1, so at +1 the further holes are on the host's atoms. Only the nearest neighbours are listed, so longer bonds may be left out.", "The remaining notes are on the crystal's structure and ground state.", "In a wide-gap oxide of Ti, V, Nb, Ta, Mo or W, the gap in r²SCAN is typically 0 to 15% below the measured edge of absorption, by our tests."], "caution": "Some of these results are doubtful; see the notes after them.", "values": {"host_band_gap_eV": 4.81, "stable_charges": [1, 0, -1], "further_charges_may_be_stable": true, "transition_levels": [{"charges": "+1/0", "above_valence_band_eV": 0.37, "below_conduction_band_eV": 4.44}, {"charges": "0/-1", "above_valence_band_eV": 0.91, "below_conduction_band_eV": 3.9}]}, "structure": {"cell": {"a": 13.235, "b": 4.991, "c": 12.79, "beta": 111.08}, "sites": [["Lu", "8f", 0.1883, -0.0021, 0.1156], ["Ti", "8f", 0.0319, 0.4815, 0.4031], ["Ti", "8f", 0.1118, 0.0161, 0.8236], ["O", "4e", 0, 0.6819, 0.25], ["O", "8f", 0.0427, 0.1607, 0.1681], ["O", "8f", 0.0763, 0.3504, 0.5551], ["O", "8f", 0.1275, 0.2024, 0.9545], ["O", "8f", 0.1641, 0.3103, 0.39], ["O", "8f", 0.2202, 0.1539, 0.7885]], "relaxed_in": "r²SCAN", "starting_structure": "a guess, made by putting other elements into another crystal's structure, and relaxing or resizing it with learned potentials"}, "ground_state": {"method": "r²SCAN", "program": "our DFT code", "energy_above_hull_meV_per_atom": 5, "magnetic_order": "none"}, "notes_on_the_results": {"notes": ["Charges from +3 to −1 were calculated, in a supercell of 102 atoms whose images lie 10.0 Å apart. There, at one mean-value k-point, away from Γ, VASP relaxed 17 defect structures with PBEsol, and then, with r²SCAN, the best at each charge that the defect held. A relaxation stops, often at its first step in the second functional, once it is predicted to gain under 4 meV more in the first or 8 meV in the second, and that gain is counted. One that runs out of steps may have up to 50 meV left. The size correction (after Kumagai and Oba) uses a static permittivity of 18 to 47 by axis. Of two sites it is on the one that is lowest at a charge of −1, by 1.02 eV in PBEsol. Its other charges were started only there, and on another site its levels may differ.", "VASP then ran HSE06 on three of the defect's structures and on the perfect cell, with the atoms held. Those are the states that were stable in r²SCAN or might become so, and the hybrid hasn't tested any other charge. The valence-band top is the perfect cell's highest level, moved by r²SCAN's step from its k-point to the true top, and the gap of 4.8 eV is HSE06's by our DFT code.", "As the Fermi level rises through the gap, the defect's charge goes from +1 to 0, then −1. (+1/0) lies 0.37 eV above the valence-band top and 4.44 eV below the conduction-band bottom. (0/−1) lies 0.91 eV above the valence-band top and 3.90 eV below the conduction-band bottom.", "Counting from the valence-band top, the study from r²SCAN's energies, in the same gap, has (0/−1) at 0.98 eV. That study's energy at a charge of 0 isn't plain r²SCAN's, whose self-interaction tends to spread a carrier. The trapped hole's energy is taken from its orbital, as calculated in the same structure without that carrier.", "At a charge of −1, it has 6 O at 2.12 to 2.19 Å, where Ti had 6 O at 1.89 to 2.10 Å. At a charge of 0, with one unpaired electron and 68% of the atoms' spin on one O, it has 6 O at 2.12 to 2.25 Å, where Ti had 6 O at 1.89 to 2.10 Å. At a charge of +1, it has 6 O at 2.08 to 2.19 Å, where Ti had 6 O at 1.89 to 2.10 Å, and lies 0.4 Å off the site, and two O have formed a bond of 1.56 Å.", "With self-interaction taken out, the study in r²SCAN traps a hole 0.98 eV from the valence-band top, at a charge of 0. Methods can differ by half an eV or more on such a carrier, even on one structure.", "No starting structure put a second hole into the first one's distortion, so a state with two may lie lower than any here, which would deepen its level or add one.", "In the study in r²SCAN, the last hole at a charge of +1 is bound hardly more deeply, if at all, than one that traps itself in the perfect crystal, which gains 0.67 eV with its self-interaction avoided. So it may belong or pass to the host, and that charge may not be stable. In such a compound of Ti, HSE06's gap may be too wide as well as too narrow, and the levels' depths err with it."]}, "run_times": {"this_property": ["Our DFT code, r²SCAN single point (34 atoms, 30 k-points): 36 s on 4 vCPUs (Intel Xeon).", "Our DFT code, HSE06 single point with band energies (34 atoms, 25 k-points, bands at 5 k-points): 3.6 min on 16 vCPUs (AMD EPYC).", "Our DFT code, r²SCAN single point with band energies (34 atoms, 54 k-points, bands at 4 k-points): 7 s on 16 vCPUs (AMD EPYC).", "Our DFT code, r²SCAN DFPT Γ-point phonons, permittivity and Born charges with their ground state (34 atoms, 30 k-points, further k-points of its own for the field's response): 2.1 min on 16 vCPUs (AMD EPYC).", "pydefect, finite-size charge corrections, 29 runs: 2 to 6 s each on 4 vCPUs, summing to 83 s.", "Its runs, timed or not, include those on the perfect crystal, and the semilocal search for the defect's structures."]}}